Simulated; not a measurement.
{"formula": "Ba2Pt4AgSb3", "space_group": "P-4m2", "property": "electric field gradients and quadrupole couplings", "method": {"name": "r²SCAN", "program": "dft", "known_error": "These runs use's own PAW data, which differ from the ground state's."}, "notes": ["The gradients are for atoms at rest. Vzz is the tensor's principal value of largest size. A coupling is the size of eQVzz/h, for the isotope's tabulated quadrupole moment Q (Stone, IAEA, INDC(NDS)-0833, 2021). A site's number counts its element's sites in the structure's order.", "Spin–orbit coupling is left out, which can move the gradients at and beside Pt and Sb. In our tests it moved some heavy elements' by next to nothing, and Bi's in Bi₂Se₃ by over half."], "caution": "Some of these results are doubtful; see the notes after them.", "structure": {"cell": {"a": 4.741, "c": 10.586}, "sites": [["Ba", "2g", 0, 0.5, 0.2527], ["Pt", "1a", 0, 0, 0], ["Pt", "1b", 0.5, 0.5, 0], ["Pt", "2g", 0, 0.5, 0.6262], ["Ag", "1c", 0.5, 0.5, 0.5], ["Sb", "1d", 0, 0, 0.5], ["Sb", "2g", 0, 0.5, 0.8762]], "relaxed_in": "r²SCAN", "starting_structure": "a calculated one from the Alexandria database"}, "values": {"sites": {"Ba": {"Vzz_1e21_V_per_m2": 0.98, "asymmetry": 0.75, "isotope": "137Ba", "quadrupole_coupling_size_MHz": 5.62, "highest_NQR_line_MHz": 3.06}, "Pt1": {"Vzz_1e21_V_per_m2": 5.14, "asymmetry": 0.0, "Vzz_axis": "along c"}, "Pt2": {"Vzz_1e21_V_per_m2": 3.37, "asymmetry": 0.0, "Vzz_axis": "along c"}, "Pt3": {"Vzz_1e21_V_per_m2": 17.1, "asymmetry": 0.34, "Vzz_axis": "at right angles to c"}, "Ag": {"Vzz_1e21_V_per_m2": 5.47, "asymmetry": 0.0}, "Sb1": {"Vzz_1e21_V_per_m2": -5.69, "asymmetry": 0.0, "isotope": "121Sb", "quadrupole_coupling_size_MHz": 74.7, "highest_NQR_line_MHz": 22.4}, "Sb2": {"Vzz_1e21_V_per_m2": 1.32, "asymmetry": 0.5, "isotope": "121Sb", "quadrupole_coupling_size_MHz": 17.4, "highest_NQR_line_MHz": 4.99}}}, "ground_state": {"method": "r²SCAN", "program": "dft", "energy_above_hull_meV_per_atom": 0, "magnetic_order": "none"}, "notes_on_the_results": {"notes": ["By Löwdin's projections in the DFT code, Pt1's d orbitals hold 9.14 electrons, and dxy + dx²−y² − (dxz + dyz)/2 − dz² is −0.02, with z along the axis of Vzz; Pt2's d orbitals hold 9.14 electrons, and dxy + dx²−y² − (dxz + dyz)/2 − dz² is +0.02, with z along the axis of Vzz; Pt3's d orbitals hold 9.16 electrons, and dxy + dx²−y² − (dxz + dyz)/2 − dz² is −0.10, with z along the axis of Vzz. These counts move charge from anions to cations, so they compare only between sites with like neighbours, and to about 0.03 electron. A positive imbalance makes Vzz more positive, but uneven p orbitals, which aren't counted, often outweigh it.", "The gradient at Pt1, Pt2 and Pt3 is what is left of large parts that cancel.", "At Ba, Ag, Sb1 and Sb2, a coarser mesh of k-points may change the gradient by up to a quarter, or by 0.04 × 10²¹ V/m² where it is small.", "We haven't compared a gradient at Pt1, Pt2 and Pt3 with measurement, so the known error doesn't cover it."]}, "run_times": {"this_property": ["r²SCAN single point with electric field gradients (10 atoms, 1,620 k-points): 1.8 min on 4 vCPUs (Intel Xeon).", "r²SCAN single point with electric field gradients on a coarser k-mesh as a check (10 atoms, 768 k-points): 92 s on 4 vCPUs (Intel Xeon).", "r²SCAN single point (10 atoms, 384 k-points): 53 s on 4 vCPUs (AMD EPYC).", "Together these used 17 vCPU-minutes."]}}